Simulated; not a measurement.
{"formula": "Ti4VMn5", "space_group": "P4/mmm", "property": "relaxed structure and formation energy", "method": {"name": "r²SCAN", "program": "dft", "known_error": "On magnetic metals in our tests, it missed measured formation enthalpies by 0.08 eV per atom and volumes by 2% on average. Its competing phases and elements may have used any of our builds. Put on one zero, their energies agreed within 0.13 meV per atom in nine of ten, but about one magnetic run in fifty ended in another state."}, "notes": ["A learned potential took the relaxation's first steps, and DFT finished it. No distortion of lower symmetry was looked for, except any that an order of spins or orbitals brings, so the crystal may be unstable against one.", "The hull is built from a list of measured and predicted phases of these elements, in the same method. Most of those were relaxed by a learned potential and then loosely by DFT, which in a few left the potential's cell as it was.", "In our tests the cohesive energies of 22 transition metals missed by 0.4 eV per atom on average, and a compound carries its elements' errors in proportion.", "The states at the Fermi level are averaged over about 0.1 eV.", "A label such as Ti1 counts that element's sites, in the structure's order.", "The formation energy is relative to ω-Ti (lower in r²SCAN than its usual form), bcc V and antiferromagnetic δ-Mn (lower in r²SCAN than its usual form).", "Our list of phases has no other structure of this formula, so none was compared.", "r²SCAN can give a metal moments that are too large, or that the real one lacks, and can choose the wrong order."], "structure": {"cell": {"a": 3.008, "c": 15.14}, "sites": [["Ti", "2g", 0, 0, 0.2019], ["Ti", "2g", 0, 0, 0.3951], ["V", "1a", 0, 0, 0], ["Mn", "1d", 0.5, 0.5, 0.5], ["Mn", "2h", 0.5, 0.5, 0.0945], ["Mn", "2h", 0.5, 0.5, 0.2987]], "relaxed_in": "r²SCAN", "before_relaxation": {"source": "a calculated one from the Alexandria database", "space_group": "P4/mmm", "cell": {"a": 2.962, "c": 14.89}, "sites": [["Ti", "2g", 0, 0, 0.1975], ["Ti", "2g", 0, 0, 0.3986], ["V", "1a", 0, 0, 0], ["Mn", "1d", 0.5, 0.5, 0.5], ["Mn", "2h", 0.5, 0.5, 0.094], ["Mn", "2h", 0.5, 0.5, 0.2974]]}}, "values": {"formation_energy_eV_per_atom": -0.149, "energy_above_hull_meV_per_atom": 1, "cohesive_energy_eV_per_atom": 4.1, "band_gap_eV": 0.0, "states_at_fermi_level_per_eV_per_atom": 0.75, "unenhanced_sommerfeld_coefficient_mJ_per_K2_per_mol_of_atoms": 1.77, "density_g_per_cm3": 6.27, "volume_Å3_per_atom": 13.7, "magnetic_order": "ferrimagnetic", "kind_of_order_is_decided_in_this_method": true, "net_moment_μB_per_formula_unit": 3.8, "dimensions_of_bonding": 3, "is_polar": false, "nearest_neighbours_Å": {"V–Mn": 2.56, "Ti–Mn": 2.58}, "neighbours": {"Ti1": "8 Mn (4 at 2.58 and 4 at 2.68 Å), 5 Ti (1 at 2.92 and 4 at 3.01 Å) and 1 V at 3.06 Å", "Ti2": "8 Mn (4 at 2.58 and 4 at 2.65 Å) and 6 Ti (1 at 2.92, 4 at 3.01 and 1 at 3.18 Å)", "V": "8 Mn at 2.56 Å, 4 V at 3.01 Å and 2 Ti at 3.06 Å", "Mn1": "8 Ti at 2.65 Å and 6 Mn (4 at 3.01 and 2 at 3.05 Å)", "Mn2": "4 V at 2.56 Å, 4 Ti at 2.68 Å and 6 Mn (1 at 2.86, 4 at 3.01 and 1 at 3.09 Å)", "Mn3": "8 Ti at 2.58 Å and 6 Mn (4 at 3.01, 1 at 3.05 and 1 at 3.09 Å)"}, "lowest_mixture_of_other_formulas": [{"formula": "Ti2VMn3", "space_group": "P4/mmm", "share_of_atoms": 0.6, "formation_energy_eV_per_atom": -0.166, "structure_is_from": "Alexandria"}, {"formula": "TiMn", "space_group": "Pm-3m", "share_of_atoms": 0.4, "formation_energy_eV_per_atom": -0.124, "structure_is_by_analogy": true}], "energy_above_that_mixture_meV_per_atom": 1}, "notes_on_the_results": {"notes": ["The relaxed crystal is itself among the listed phases, one from Alexandria."]}, "run_times": {"relaxation_and_ground_state": ["The learned potential PET-OMat, first guess at the structure, which DFT may not use (10 atoms): 11 s on 4 vCPUs (AMD EPYC).", "r²SCAN single point, 3 runs (10 atoms, spin-polarised): from 28 s (64 k-points) to 2.0 min (392 k-points, light settings) on 4 vCPUs (AMD EPYC), summing to 3.5 min.", "r²SCAN single point, 5 runs (20 atoms, spin-polarised, light settings): from 55 s (200 k-points) to 9.7 min (196 k-points) on 16 vCPUs (AMD EPYC), summing to 14 min.", "r²SCAN relaxation, 4 runs (spin-polarised): from 25 s (10 atoms, 324 k-points, 8 steps) to 76 s (20 atoms, 140 k-points, 9 steps) on 16 vCPUs (AMD EPYC), summing to 2.8 min.", "r²SCAN single point, 25 runs (10 atoms, light settings): from 11 s (324 k-points) to 1.7 min (324 k-points, spin-polarised) on 4 vCPUs (AMD EPYC), summing to 14 min.", "r²SCAN single point, 13 runs (spin-polarised): from 15 s (10 atoms, 676 k-points) to 79 s (20 atoms, 196 k-points, light settings) on 16 vCPUs (AMD EPYC), summing to 9.9 min.", "r²SCAN single point with band energies (10 atoms, 676 k-points, bands at 169 k-points, spin-polarised): 24 s on 16 vCPUs (AMD EPYC).", "Together these used 8.5 vCPU-hours."]}}